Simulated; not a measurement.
{"formula": "LiBaPO4", "space_group": "P31c", "property": "relaxed structure and formation energy", "method": {"name": "r²SCAN", "program": "dft", "known_error": "On oxides and halides in our tests, it missed measured formation enthalpies by 0.07 eV per atom and volumes by 1% on average. Its competing phases and elements may have used any of our builds. Put on one zero, their energies agreed within 0.13 meV per atom in nine of ten, but about one magnetic run in fifty ended in another state."}, "notes": ["The hull is built from a list of measured and predicted phases of these elements, in the same method. Most of those were relaxed by a learned potential and then loosely by DFT, which in a few left the potential's cell as it was.", "A label such as O1 counts that element's sites, in the structure's order.", "The formation energy is relative to bcc Li, bcc Ba, black P (measured enthalpies usually start from red P or else from white P, which lies higher) and O₂ molecules.", "The gap in r²SCAN is typically 20 to 30% too narrow, by our tests."], "values": {"formation_energy_eV_per_atom": -2.929, "energy_above_hull_meV_per_atom": 7, "cohesive_energy_eV_per_atom": 5.55, "band_gap_eV": 5.24, "gap_is_direct": true, "least_direct_gap_eV": 5.24, "density_g_per_cm3": 4.03, "volume_Å3_per_atom": 14.08, "magnetic_order": "none", "dimensions_of_bonding": 3, "is_polar": true, "nearest_neighbours_Å": {"P–O": 1.54, "Li–O": 1.89, "Ba–O": 2.77}, "neighbours": {"Li": "4 O (1 at 1.89 and 3 at 1.92 Å) [LiO₄, with angles of 103 and 115°]", "Ba": "9 O (3 at 2.77, 3 at 2.88 and 3 at 2.96 Å)", "P": "4 O (3 at 1.54 and 1 at 1.55 Å)", "O1": "1 P at 1.55 Å, 1 Li at 1.89 Å and 3 Ba at 2.96 Å", "O2": "1 P at 1.54 Å, 1 Li at 1.92 Å and 2 Ba at 2.77 and 2.88 Å"}, "shortest_distances_of_other_pairs_Å": {"Li–Ba": 3.39}, "lowest_mixture_of_other_formulas": [{"formula": "Ba3(PO4)2", "space_group": "R-3m", "share_of_atoms": 0.619, "formation_energy_eV_per_atom": -3.151, "structure_is_from": "the Materials Project"}, {"formula": "Li3PO4", "space_group": "Pmn2_1", "share_of_atoms": 0.381, "formation_energy_eV_per_atom": -2.588, "structure_is_from": "the Materials Project"}], "energy_above_that_mixture_meV_per_atom": 7}, "structure": {"cell": {"a": 5.116, "c": 8.692}, "sites": [["Li", "2b", "1/3", "2/3", 0], ["Ba", "2a", 0, 0, 0.1923], ["P", "2b", "1/3", "2/3", 0.3956], ["O", "2b", "1/3", "2/3", 0.2175], ["O", "6c", 0.0519, 0.3757, 0.4505]], "relaxed_in": "r²SCAN", "before_relaxation": {"source": "a calculated one from the Open Quantum Materials Database", "space_group": "Cc", "cell": {"a": 5.189, "b": 8.698, "c": 8.618, "beta": 90.27}, "sites": [["Li", "4a", 0, 0.1636, 0], ["Ba", "4a", 0.0035, 0.4914, 0.3074], ["P", "4a", 0.4977, 0.3313, 0.1023], ["O", "4a", 0.036, 0.1626, 0.7814], ["O", "4a", 0.2666, 0.1679, 0.5256], ["O", "4a", 0.3364, 0.4726, 0.0518], ["O", "4a", 0.3499, 0.181, 0.064]]}}, "notes_on_the_results": {"notes": ["DFT reaches this structure both by itself and after a learned potential has taken the relaxation's first steps. No distortion of lower symmetry was looked for, except any that an order of spins or orbitals brings, so the crystal may be unstable against one.", "The crystal's relaxation began in space group Cc with 14 atoms in the primitive cell, and ended within 0.03 Å of the higher symmetry of space group P31c.", "Through its 4 O, Li shares edges with 3 Ba, and corners with 3 Ba and 4 P. Through its 9 O, Ba shares faces with 2 Ba, edges with 3 Li and 3 P, and corners with 3 Li, 6 Ba and 3 P. Through its 4 O, P shares edges with 3 Ba, and corners with 4 Li and 3 Ba.", "Another structure of this formula, one from OQMD in space group Cc, is level with the crystal, and has nearly the same volume.", "No moments survive from a start with parallel spins.", "The band gap is direct, at Γ."]}, "run_times": {"relaxation_and_ground_state": ["r²SCAN single point, 2 runs (14 atoms, 48 k-points, spin-polarised): 18 to 21 s each on 4 vCPUs (AMD EPYC).", "r²SCAN relaxation, 3 runs (14 atoms): from 13 s (32 k-points, 5 steps) to 37 s (48 k-points, 11 steps) on 4 vCPUs (AMD EPYC), summing to 86 s.", "r²SCAN relaxation (14 atoms, 180 k-points, 2 steps): 12 s on 16 vCPUs (AMD EPYC).", "r²SCAN single point with band energies (14 atoms, 48 k-points, bands at 78 k-points): 10 s on 16 vCPUs (AMD EPYC).", "r²SCAN single point with band energies (14 atoms, 48 k-points, bands at 5 k-points): 6 s on 4 vCPUs (AMD EPYC).", "Together these used 15 vCPU-minutes."]}}